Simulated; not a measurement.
{"formula": "Ta3CrGa2C2", "space_group": "P3m1", "property": "electric field gradients and quadrupole couplings", "method": {"name": "r²SCAN", "program": "dft", "known_error": "In our tests on 74 crystals, none a known magnet or with a U, 83 quadrupole couplings lay typically 10% from the measured ones, but small ones can be far off, and in four salts with nearly degenerate d orbitals Fe's Mössbauer splittings were mostly 1.6 to 3 times too large."}, "notes": ["The gradients are for atoms at rest. Vzz is the tensor's principal value of largest size. A coupling is the size of eQVzz/h, for the isotope's tabulated quadrupole moment Q (Stone, IAEA, INDC(NDS)-0833, 2021). A site's number counts its element's sites in the structure's order.", "Spin–orbit coupling is left out, which can move the gradients at and beside Ta. In our tests it moved some heavy elements' by next to nothing, and Bi's in Bi₂Se₃ by over half.", "The gradients are those of the magnetic state, whose order, uneven filling of the orbitals or slight distortion can give a site a gradient or an asymmetry that the structure's symmetry forbids. Where it makes a site's atoms differ, the largest is given. An NQR line leaves out the hyperfine field of that order, which would split it.", "The remaining notes are on the crystal's structure and ground state.", "r²SCAN puts the magnetic metals Cr, Fe and Co too low in energy beside many of their compounds, so one that has been made can seem unstable, most of all where that element is among its competing phases.", "r²SCAN can give a metal moments that are too large, or that the real one lacks, and can choose the wrong order."], "caution": "The crystal's structure or ground state is in some doubt; see the notes after the results.", "structure": {"cell": {"a": 3.077, "c": 13.363}, "sites": [["Ta", "1a", 0, 0, 0], ["Ta", "1a", 0, 0, 0.3252], ["Ta", "1b", "1/3", "2/3", 0.5112], ["Cr", "1b", "1/3", "2/3", 0.8312], ["Ga", "1a", 0, 0, 0.6758], ["Ga", "1b", "1/3", "2/3", 0.1622], ["C", "1c", "2/3", "1/3", 0.4188], ["C", "1c", "2/3", "1/3", 0.9026]], "relaxed_in": "r²SCAN", "starting_structure": "a calculated one from the Open Quantum Materials Database"}, "values": {"sites": {"Ta1": {"Vzz_1e21_V_per_m2": 10.8, "asymmetry": 0.0, "isotope": "181Ta", "quadrupole_coupling_size_MHz": 829, "highest_NQR_line_MHz": 178}, "Ta2": {"Vzz_1e21_V_per_m2": 10.4, "asymmetry": 0.0, "isotope": "181Ta", "quadrupole_coupling_size_MHz": 800, "highest_NQR_line_MHz": 171}, "Ta3": {"Vzz_1e21_V_per_m2": 6.13, "asymmetry": 0.0, "isotope": "181Ta", "quadrupole_coupling_size_MHz": 470, "highest_NQR_line_MHz": 101}, "Cr": {"Vzz_1e21_V_per_m2": 0.44, "asymmetry": 0.0, "isotope": "53Cr", "quadrupole_coupling_size_MHz": 1.58, "highest_NQR_line_MHz": 0.791}, "Ga1": {"Vzz_1e21_V_per_m2": -13.4, "asymmetry": 0.0, "Vzz_axis": "along c", "isotope": "69Ga", "quadrupole_coupling_size_MHz": 55.3, "highest_NQR_line_MHz": 27.6}, "Ga2": {"Vzz_1e21_V_per_m2": -12.9, "asymmetry": 0.0, "Vzz_axis": "along c", "isotope": "69Ga", "quadrupole_coupling_size_MHz": 53.4, "highest_NQR_line_MHz": 26.7}, "C1": {"Vzz_1e21_V_per_m2": 0.31, "asymmetry": 0.0}, "C2": {"Vzz_1e21_V_per_m2": 0.33, "asymmetry": 0.0}}}, "ground_state": {"method": "r²SCAN", "program": "dft", "energy_above_hull_meV_per_atom": 65, "magnetic_order": "antiferromagnetic", "kind_of_order_is_decided_in_this_method": false}, "notes_on_the_results": {"notes": ["By Löwdin's projections, Ga1's p orbital along the axis of Vzz holds 1.00 electrons, and the two across it 0.65 each on average; Ga2's p orbital along the axis of Vzz holds 1.01 electrons, and the two across it 0.66 each on average. These counts move charge from anions to cations, so they compare only between sites with like neighbours, and to about 0.03 electron. In our tests such counts followed large changes of a gradient, but not always those of about 10%.", "At Ta1, Ta2, Ta3, Cr, C1 and C2, a coarser mesh of k-points may change the gradient by up to a quarter, or by 0.04 × 10²¹ V/m² where it is small.", "The remaining notes are on the crystal's structure and ground state.", "The magnetic order is undecided, since the lowest states are too close to rank with confidence."]}, "run_times": {"this_property": ["r²SCAN single point with electric field gradients, 2 runs (16 atoms, spin-polarised): 44 s (512 k-points) and 2.0 min (882 k-points) on 16 vCPUs (AMD EPYC).", "r²SCAN single point (16 atoms, 512 k-points, spin-polarised): 61 s on 16 vCPUs (AMD EPYC).", "Together these used 60 vCPU-minutes."]}}